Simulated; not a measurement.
{"material": "amorphous Ge₂Nd₂O₇ on 4H-SiC", "family": "amorphous insulators on GaN and silicon carbide", "design": {"channel": "4H-SiC", "host": "Ge", "guest": "Nd", "share": 0.5, "nitrogen": 0}, "what": "one periodic stack of amorphous Ge₂Nd₂O₇ and 4H-SiC(0001), with two interfaces", "formula": "Nd18C120Ge18H24O75Si120", "method": "Quenched from the melt with the learned potential PET-MAD, and partly relaxed in r²SCAN (our DFT code) with the channel's inner planes held. The barriers use this stack's line-up, HSE06 edges for the channel, and dielectric-dependent PBE0 edges for the vibrating glass. The channel is two mirrored halves, whose backs are capped with hydrogen and face each other across a gap.", "check_against_measurements": {"summary": "Barriers for holes were compared with 18 photoemission values from three groups, mostly of simple oxides on GaN. A change of insulator within one group's values was 0.63 eV off, against 1.03 eV for predicting no change, but among the metal oxides alone it was hardly better than predicting no change. Barriers for electrons failed the same check (1.6 eV off, no better than no change), and oxynitrides, the interface's own dipole and the other properties are unchecked.", "properties": {"barrier for holes": {"bar": "missed, with an error in a change of 0.63 eV, where 0.5 was allowed and predicting no change gives 1.03", "least_change_taken_as_resolved": "0.65 eV"}}, "failed": {"barrier for electrons": "an error in a change of 1.63 eV, against a bar of 0.50 and 1.60 for predicting no change"}}, "known_limit": "Against 12 measured cases on GaN and SiC, ten of this method's conduction edges were within about 0.8 eV, as often high as low. MgO's was about 3 eV too low, and that of an oxide of Al and Ti 1.5 eV too high. So a change in the barrier for electrons between insulators was no better than predicting none. Where our DFT code holds a lanthanide's 4f shell in the core, it uses pslibrary's PAW files with an added f projector. That projector was set by agreement with VASP, so a repeat in VASP isn't wholly independent.", "caveats": ["The learned potential treated Nd as La. DFT has Nd with its 4f shell in the core, so the edges leave out any 4f levels.", "By our own rule, a cell is partly crystallised if its cations' strongest Bragg peak is over half a perfect crystal's. Glassy ones have 0.15 to 0.4 of it, and some lie between.", "The hybrid's gaps of these glasses can miss those of real films by about 2 eV either way. Silica's is 9.9 eV against a measured 8.9 (Afanas'ev and Stesmans, 2000), and MgO's barriers on GaN are 2.3 eV for holes and 0.1 for electrons, against a measured 1.2 and 2.8 (Supardan and colleagues, 2019)."], "quench_ps": 14.1, "partly_crystallised": false, "strongest_bragg_peak_of_the_cations": 0.21, "barriers_ev": {"electrons": 0.539, "holes": 1.764}, "r2scan_gap_at_one_k_point_ev": 2.688, "largest_force_left_ev_angstrom": 0.52, "structure_from_learned_potential": {"lattice_angstrom": [[9.228, 5.328, 0.0], [-9.228, 5.328, 0.0], [0.0, 0.0, 45.547]], "sites_fractional": [["Si", 0.9968, 0.4995, 0.6027], ["Si", 0.1654, 0.8348, 0.602], ["Si", 0.9984, 0.998, 0.5998], ["Si", 0.1628, 0.3308, 0.6], ["Si", 0.3313, 0.6649, 0.5998], ["Si", 0.3301, 0.1651, 0.6018], ["Si", 0.5006, 0.4992, 0.6006], ["Si", 0.6623, 0.8311, 0.6036], ["Si", 0.5014, 0.004, 0.6021], ["Si", 0.6662, 0.3308, 0.6013], ["Si", 0.8293, 0.6635, 0.6042], ["Si", 0.8311, 0.1658, 0.6014], ["C", 0.1651, 0.6676, 0.5886], ["C", 0.3331, 0.0005, 0.5883], ["C", 0.1651, 0.1656, 0.5872], ["C", 0.332, 0.4978, 0.5871], ["C", 0.4984, 0.8345, 0.5887], ["C", 0.4982, 0.3311, 0.5885], ["C", 0.665, 0.667, 0.5886], ["C", 0.8304, 0.9977, 0.5887], ["C", 0.6664, 0.1659, 0.5872], ["C", 0.8308, 0.4993, 0.5883], ["C", 0.9973, 0.8304, 0.5882], ["C", 0.9976, 0.3322, 0.588], ["Si", 0.1661, 0.6671, 0.5466], ["Si", 0.3334, 0.0, 0.5465], ["Si", 0.1665, 0.1665, 0.5459], ["Si", 0.3333, 0.4997, 0.5458], ["Si", 0.5, 0.8338, 0.5466], ["Si", 0.4997, 0.3329, 0.5464], ["Si", 0.6667, 0.667, 0.5468], ["Si", 0.8324, 0.9993, 0.5466], ["Si", 0.6667, 0.1667, 0.5461], ["Si", 0.8329, 0.5001, 0.5468], ["Si", 0.9992, 0.8321, 0.5466], ["Si", 0.9991, 0.3331, 0.5464], ["C", 0.1667, 0.5, 0.5327], ["C", 0.3333, 0.8333, 0.5327], ["C", 0.1667, 1.0, 0.5327], ["C", 0.3333, 0.3333, 0.5327], ["C", 0.5, 0.6667, 0.5327], ["C", 0.5, 0.1667, 0.5327], ["C", 0.6667, 0.5, 0.5327], ["C", 0.8333, 0.8333, 0.5327], ["C", 0.6667, 1.0, 0.5327], ["C", 0.8333, 0.3333, 0.5327], ["C", 0.0, 0.6667, 0.5327], ["C", 0.0, 0.1667, 0.5327], ["Si", 0.1667, 0.5, 0.4911], ["Si", 0.3333, 0.8333, 0.4911], ["Si", 0.1667, 1.0, 0.4911], ["Si", 0.3333, 0.3333, 0.4911], ["Si", 0.5, 0.6667, 0.4911], ["Si", 0.5, 0.1667, 0.4911], ["Si", 0.6667, 0.5, 0.4911], ["Si", 0.8333, 0.8333, 0.4911], ["Si", 0.6667, 1.0, 0.4911], ["Si", 0.8333, 0.3333, 0.4911], ["Si", 0.0, 0.6667, 0.4911], ["Si", 0.0, 0.1667, 0.4911], ["C", 0.1667, 0.6667, 0.4773], ["C", 0.3333, 0.0, 0.4773], ["C", 0.1667, 0.1667, 0.4773], ["C", 0.3333, 0.5, 0.4773], ["C", 0.5, 0.8333, 0.4773], ["C", 0.5, 0.3333, 0.4773], ["C", 0.6667, 0.6667, 0.4773], ["C", 0.8333, 0.0, 0.4773], ["C", 0.6667, 0.1667, 0.4773], ["C", 0.8333, 0.5, 0.4773], ["C", 0.0, 0.8333, 0.4773], ["C", 0.0, 0.3333, 0.4773], ["Si", 0.1667, 0.6667, 0.4358], ["Si", 0.3333, 0.0, 0.4358], ["Si", 0.1667, 0.1667, 0.4358], ["Si", 0.3333, 0.5, 0.4358], ["Si", 0.5, 0.8333, 0.4358], ["Si", 0.5, 0.3333, 0.4358], ["Si", 0.6667, 0.6667, 0.4358], ["Si", 0.8333, 0.0, 0.4358], ["Si", 0.6667, 0.1667, 0.4358], ["Si", 0.8333, 0.5, 0.4358], ["Si", 0.0, 0.8333, 0.4358], ["Si", 0.0, 0.3333, 0.4358], ["C", 1.0, 0.5, 0.4221], ["C", 0.1667, 0.8333, 0.4221], ["C", 0.0, 0.0, 0.4221], ["C", 0.1667, 0.3333, 0.4221], ["C", 0.3333, 0.6667, 0.4221], ["C", 0.3333, 0.1667, 0.4221], ["C", 0.5, 0.5, 0.4221], ["C", 0.6667, 0.8333, 0.4221], ["C", 0.5, 1.0, 0.4221], ["C", 0.6667, 0.3333, 0.4221], ["C", 0.8333, 0.6667, 0.4221], ["C", 0.8333, 0.1667, 0.4221], ["Si", 1.0, 0.5, 0.3805], ["Si", 0.1667, 0.8333, 0.3805], ["Si", 0.0, 0.0, 0.3805], ["Si", 0.1667, 0.3333, 0.3805], ["Si", 0.3333, 0.6667, 0.3805], ["Si", 0.3333, 0.1667, 0.3805], ["Si", 0.5, 0.5, 0.3805], ["Si", 0.6667, 0.8333, 0.3805], ["Si", 0.5, 1.0, 0.3805], ["Si", 0.6667, 0.3333, 0.3805], ["Si", 0.8333, 0.6667, 0.3805], ["Si", 0.8333, 0.1667, 0.3805], ["C", 0.1667, 0.6667, 0.3667], ["C", 0.3333, 0.0, 0.3667], ["C", 0.1667, 0.1667, 0.3667], ["C", 0.3333, 0.5, 0.3667], ["C", 0.5, 0.8333, 0.3667], ["C", 0.5, 0.3333, 0.3667], ["C", 0.6667, 0.6667, 0.3667], ["C", 0.8333, 0.0, 0.3667], ["C", 0.6667, 0.1667, 0.3667], ["C", 0.8333, 0.5, 0.3667], ["C", 0.0, 0.8333, 0.3667], ["C", 0.0, 0.3333, 0.3667], ["H", 0.1667, 0.6667, 0.3432], ["H", 0.3333, 0.0, 0.3432], ["H", 0.1667, 0.1667, 0.3432], ["H", 0.3333, 0.5, 0.3432], ["H", 0.5, 0.8333, 0.3432], ["H", 0.5, 0.3333, 0.3432], ["H", 0.6667, 0.6667, 0.3432], ["H", 0.8333, 0.0, 0.3432], ["H", 0.6667, 0.1667, 0.3432], ["H", 0.8333, 0.5, 0.3432], ["H", 0.0, 0.8333, 0.3432], ["H", 0.0, 0.3333, 0.3432], ["Si", 0.9946, 0.5038, 0.9988], ["Si", 0.1688, 0.8377, 0.9986], ["Si", 0.0015, 0.0049, 0.0002], ["Si", 0.1667, 0.3364, 0.0014], ["Si", 0.334, 0.669, 0.0013], ["Si", 0.3382, 0.1718, 0.999], ["Si", 0.4964, 0.5012, 0.0005], ["Si", 0.6675, 0.8372, 0.0004], ["Si", 0.5007, 0.9992, 0.0005], ["Si", 0.6645, 0.3354, 0.0002], ["Si", 0.8323, 0.6666, 0.9998], ["Si", 0.8341, 0.1699, 0.0009], ["C", 0.1657, 0.6684, 0.0127], ["C", 0.3355, 0.0038, 0.0132], ["C", 0.1693, 0.1696, 0.0135], ["C", 0.3318, 0.502, 0.0143], ["C", 0.5004, 0.8341, 0.0147], ["C", 0.5002, 0.3369, 0.014], ["C", 0.6655, 0.6687, 0.0131], ["C", 0.8341, 0.0027, 0.014], ["C", 0.6668, 0.1687, 0.0133], ["C", 0.8304, 0.5008, 0.0143], ["C", 1.0, 0.8362, 0.0127], ["C", 0.9999, 0.3376, 0.0136], ["Si", 0.1662, 0.667, 0.0548], ["Si", 0.3336, 0.0007, 0.0549], ["Si", 0.1673, 0.1668, 0.0553], ["Si", 0.333, 0.5002, 0.0558], ["Si", 0.5, 0.8335, 0.0558], ["Si", 0.5001, 0.3338, 0.0554], ["Si", 0.6666, 0.6669, 0.0551], ["Si", 0.8334, 0.0002, 0.0555], ["Si", 0.6667, 0.1671, 0.0552], ["Si", 0.8328, 0.5001, 0.0554], ["Si", 0.0001, 0.8339, 0.0548], ["Si", 0.9999, 0.3344, 0.0553], ["C", 0.1667, 0.5, 0.069], ["C", 0.3333, 0.8333, 0.069], ["C", 0.1667, 1.0, 0.069], ["C", 0.3333, 0.3333, 0.069], ["C", 0.5, 0.6667, 0.069], ["C", 0.5, 0.1667, 0.069], ["C", 0.6667, 0.5, 0.069], ["C", 0.8333, 0.8333, 0.069], ["C", 0.6667, 1.0, 0.069], ["C", 0.8333, 0.3333, 0.069], ["C", 0.0, 0.6667, 0.069], ["C", 0.0, 0.1667, 0.069], ["Si", 0.1667, 0.5, 0.1106], ["Si", 0.3333, 0.8333, 0.1106], ["Si", 0.1667, 1.0, 0.1106], ["Si", 0.3333, 0.3333, 0.1106], ["Si", 0.5, 0.6667, 0.1106], ["Si", 0.5, 0.1667, 0.1106], ["Si", 0.6667, 0.5, 0.1106], ["Si", 0.8333, 0.8333, 0.1106], ["Si", 0.6667, 1.0, 0.1106], ["Si", 0.8333, 0.3333, 0.1106], ["Si", 0.0, 0.6667, 0.1106], ["Si", 0.0, 0.1667, 0.1106], ["C", 0.1667, 0.6667, 0.1244], ["C", 0.3333, 0.0, 0.1244], ["C", 0.1667, 0.1667, 0.1244], ["C", 0.3333, 0.5, 0.1244], ["C", 0.5, 0.8333, 0.1244], ["C", 0.5, 0.3333, 0.1244], ["C", 0.6667, 0.6667, 0.1244], ["C", 0.8333, 0.0, 0.1244], ["C", 0.6667, 0.1667, 0.1244], ["C", 0.8333, 0.5, 0.1244], ["C", 0.0, 0.8333, 0.1244], ["C", 0.0, 0.3333, 0.1244], ["Si", 0.1667, 0.6667, 0.1659], ["Si", 0.3333, 0.0, 0.1659], ["Si", 0.1667, 0.1667, 0.1659], ["Si", 0.3333, 0.5, 0.1659], ["Si", 0.5, 0.8333, 0.1659], ["Si", 0.5, 0.3333, 0.1659], ["Si", 0.6667, 0.6667, 0.1659], ["Si", 0.8333, 0.0, 0.1659], ["Si", 0.6667, 0.1667, 0.1659], ["Si", 0.8333, 0.5, 0.1659], ["Si", 0.0, 0.8333, 0.1659], ["Si", 0.0, 0.3333, 0.1659], ["C", 1.0, 0.5, 0.1795], ["C", 0.1667, 0.8333, 0.1795], ["C", 0.0, 0.0, 0.1795], ["C", 0.1667, 0.3333, 0.1795], ["C", 0.3333, 0.6667, 0.1795], ["C", 0.3333, 0.1667, 0.1795], ["C", 0.5, 0.5, 0.1795], ["C", 0.6667, 0.8333, 0.1795], ["C", 0.5, 1.0, 0.1795], ["C", 0.6667, 0.3333, 0.1795], ["C", 0.8333, 0.6667, 0.1795], ["C", 0.8333, 0.1667, 0.1795], ["Si", 1.0, 0.5, 0.2211], ["Si", 0.1667, 0.8333, 0.2211], ["Si", 0.0, 0.0, 0.2211], ["Si", 0.1667, 0.3333, 0.2211], ["Si", 0.3333, 0.6667, 0.2211], ["Si", 0.3333, 0.1667, 0.2211], ["Si", 0.5, 0.5, 0.2211], ["Si", 0.6667, 0.8333, 0.2211], ["Si", 0.5, 1.0, 0.2211], ["Si", 0.6667, 0.3333, 0.2211], ["Si", 0.8333, 0.6667, 0.2211], ["Si", 0.8333, 0.1667, 0.2211], ["C", 0.1667, 0.6667, 0.235], ["C", 0.3333, 0.0, 0.235], ["C", 0.1667, 0.1667, 0.235], ["C", 0.3333, 0.5, 0.235], ["C", 0.5, 0.8333, 0.235], ["C", 0.5, 0.3333, 0.235], ["C", 0.6667, 0.6667, 0.235], ["C", 0.8333, 0.0, 0.235], ["C", 0.6667, 0.1667, 0.235], ["C", 0.8333, 0.5, 0.235], ["C", 0.0, 0.8333, 0.235], ["C", 0.0, 0.3333, 0.235], ["H", 0.1667, 0.6667, 0.2585], ["H", 0.3333, 0.0, 0.2585], ["H", 0.1667, 0.1667, 0.2585], ["H", 0.3333, 0.5, 0.2585], ["H", 0.5, 0.8333, 0.2585], ["H", 0.5, 0.3333, 0.2585], ["H", 0.6667, 0.6667, 0.2585], ["H", 0.8333, 0.0, 0.2585], ["H", 0.6667, 0.1667, 0.2585], ["H", 0.8333, 0.5, 0.2585], ["H", 0.0, 0.8333, 0.2585], ["H", 0.0, 0.3333, 0.2585], ["O", 0.8038, 0.9895, 0.734], ["O", 0.6649, 0.8442, 0.9638], ["Ge", 0.7117, 0.3229, 0.8468], ["Nd", 0.3374, 0.5029, 0.7378], ["Ge", 0.6798, 0.1768, 0.6583], ["O", 0.027, 0.9809, 0.9059], ["Nd", 0.5956, 0.4464, 0.7873], ["O", 0.0033, 0.0263, 0.9637], ["Nd", 0.4585, 0.0624, 0.7902], ["Ge", 0.5044, 0.8249, 0.9452], ["Ge", 0.5044, 0.3347, 0.9389], ["Nd", 0.4366, 0.82, 0.6782], ["O", 0.6643, 0.4929, 0.9228], ["O", 0.7899, 0.7609, 0.7007], ["O", 0.9384, 0.926, 0.8501], ["O", 0.9188, 0.5751, 0.7079], ["O", 0.3161, 0.516, 0.6865], ["Ge", 0.4297, 0.1999, 0.7276], ["O", 0.16, 0.5854, 0.7434], ["O", 0.108, 0.9939, 0.6904], ["O", 0.7626, 0.9679, 0.8912], ["O", 0.3548, 0.1861, 0.9629], ["O", 0.7871, 0.3159, 0.6844], ["O", 0.3407, 0.5206, 0.8489], ["Nd", 0.7835, 0.7582, 0.9161], ["O", 0.6707, 0.16, 0.8642], ["O", 0.3338, 0.0163, 0.7396], ["O", 0.655, 0.3332, 0.9638], ["O", 0.0104, 0.0033, 0.6365], ["O", 0.4253, 0.5386, 0.788], ["O", 0.957, 0.674, 0.9138], ["O", 0.8471, 0.1722, 0.9645], ["O", 0.021, 0.2677, 0.7153], ["O", 0.501, 0.2496, 0.6931], ["Ge", 0.77, 0.7952, 0.8373], ["O", 0.3153, 0.269, 0.7396], ["O", 0.924, 0.3372, 0.7725], ["Ge", 0.2473, 0.8828, 0.8516], ["O", 0.6593, 0.3141, 0.6373], ["O", 0.6731, 0.2695, 0.8093], ["O", 0.8265, 0.657, 0.9642], ["O", 0.6652, 0.0392, 0.7764], ["O", 0.1026, 0.9027, 0.7862], ["O", 0.2265, 0.5236, 0.9138], ["Ge", 0.9916, 0.7418, 0.8049], ["O", 0.0755, 0.7454, 0.8381], ["Nd", 0.2304, 0.9625, 0.921], ["Nd", 0.0476, 0.4812, 0.6846], ["O", 0.1768, 0.8475, 0.9636], ["O", 0.1833, 0.5836, 0.8046], ["Nd", 0.0969, 0.7825, 0.7267], ["O", 0.3559, 0.6712, 0.9646], ["O", 0.5193, 0.7457, 0.721], ["O", 0.5093, 0.9828, 0.9648], ["O", 0.6939, 0.8821, 0.8167], ["O", 0.9822, 0.2068, 0.9123], ["O", 0.514, 0.6831, 0.9208], ["Ge", 0.1629, 0.0024, 0.6543], ["O", 0.8088, 0.6817, 0.8145], ["O", 0.8211, 0.1612, 0.6378], ["Nd", 0.1403, 0.1048, 0.8179], ["O", 0.392, 0.8971, 0.8312], ["Nd", 0.7085, 0.4994, 0.6806], ["Ge", 0.3307, 0.486, 0.6503], ["O", 0.0421, 0.198, 0.8565], ["Nd", 0.4909, 0.7886, 0.8692], ["Ge", 0.7532, 0.9358, 0.7748], ["Nd", 0.6898, 0.153, 0.9158], ["Ge", 0.953, 0.0627, 0.8833], ["Nd", 0.8307, 0.9632, 0.6738], ["O", 0.8182, 0.6586, 0.6393], ["O", 0.3121, 0.1553, 0.6382], ["Ge", 0.2812, 0.4904, 0.8126], ["O", 0.3327, 0.6462, 0.6362], ["O", 0.6266, 0.4223, 0.8524], ["Ge", 0.0575, 0.5166, 0.7752], ["O", 0.2175, 0.7436, 0.6929], ["O", 0.9561, 0.6089, 0.7781], ["O", 0.9031, 0.4143, 0.8451], ["O", 0.8479, 0.3927, 0.9136], ["O", 0.1711, 0.3379, 0.6369], ["O", 0.3707, 0.3691, 0.9176], ["O", 0.5817, 0.5281, 0.7327], ["Nd", 0.0563, 0.537, 0.8863], ["O", 0.1621, 0.3345, 0.9645], ["O", 0.1466, 0.317, 0.8015], ["Nd", 0.8729, 0.2049, 0.8173], ["Nd", 0.767, 0.2004, 0.7314], ["O", 0.4887, 0.4918, 0.6377], ["Ge", 0.0067, 0.1827, 0.9484], ["Nd", 0.0637, 0.1113, 0.7368], ["O", 0.1704, 0.8539, 0.6385], ["Nd", 0.4036, 0.3234, 0.8684], ["O", 0.721, 0.7597, 0.7662], ["O", 0.6547, 0.698, 0.8658], ["O", 0.5163, 0.0217, 0.6385], ["O", 0.4877, 0.906, 0.9132], ["O", 0.9369, 0.0543, 0.7853], ["O", 0.3942, 0.2405, 0.8088], ["Ge", 0.359, 0.5157, 0.9339], ["O", 0.6558, 0.8342, 0.6394], ["O", 0.2473, 0.7963, 0.884], ["O", 0.9729, 0.5056, 0.9636], ["O", 0.4729, 0.4856, 0.9644], ["Ge", 0.6659, 0.7191, 0.729], ["O", 0.579, 0.2622, 0.7534], ["O", 0.2609, 0.0506, 0.8599], ["Ge", 0.8459, 0.524, 0.9382], ["O", 0.6571, 0.043, 0.6865], ["O", 0.4772, 0.1998, 0.9116], ["O", 0.9985, 0.5004, 0.6376]]}, "structure_after_r2scan": {"lattice_angstrom": [[9.228, 5.328, 0.0], [-9.228, 5.328, 0.0], [0.0, 0.0, 45.547]], "sites_fractional": [["Si", 0.9989, 0.5001, 0.6039], ["Si", 0.1674, 0.8352, 0.6023], ["Si", 0.0017, 0.999, 0.6006], ["Si", 0.1632, 0.3302, 0.5998], ["Si", 0.3336, 0.6641, 0.6001], ["Si", 0.3327, 0.1659, 0.6017], ["Si", 0.5039, 0.4993, 0.6003], ["Si", 0.6661, 0.8323, 0.6044], ["Si", 0.5031, 0.0043, 0.6033], ["Si", 0.6686, 0.3315, 0.6027], ["Si", 0.8329, 0.6649, 0.6034], ["Si", 0.8308, 0.1667, 0.6033], ["C", 0.167, 0.6675, 0.5891], ["C", 0.3351, 0.0006, 0.5885], ["C", 0.1669, 0.1659, 0.5872], ["C", 0.3337, 0.4974, 0.587], ["C", 0.5005, 0.8347, 0.5893], ["C", 0.501, 0.3314, 0.5886], ["C", 0.6673, 0.668, 0.5885], ["C", 0.8335, 0.9997, 0.5896], ["C", 0.6671, 0.1664, 0.5881], ["C", 0.833, 0.4988, 0.5887], ["C", 0.0001, 0.832, 0.5881], ["C", 0.9978, 0.3324, 0.5886], ["Si", 0.1663, 0.667, 0.5469], ["Si", 0.3339, 1.0, 0.5468], ["Si", 0.1666, 0.1663, 0.546], ["Si", 0.3336, 0.4995, 0.5459], ["Si", 0.5003, 0.834, 0.5471], ["Si", 0.5004, 0.3327, 0.5466], ["Si", 0.667, 0.6673, 0.5469], ["Si", 0.8331, 0.9998, 0.5472], ["Si", 0.6669, 0.1668, 0.5468], ["Si", 0.8332, 0.4995, 0.5472], ["Si", 0.9997, 0.8326, 0.5467], ["Si", 0.9987, 0.3329, 0.5469], ["C", 0.1667, 0.5, 0.5327], ["C", 0.3333, 0.8333, 0.5327], ["C", 0.1667, 1.0, 0.5327], ["C", 0.3333, 0.3333, 0.5327], ["C", 0.5, 0.6667, 0.5327], ["C", 0.5, 0.1667, 0.5327], ["C", 0.6667, 0.5, 0.5327], ["C", 0.8333, 0.8333, 0.5327], ["C", 0.6667, 1.0, 0.5327], ["C", 0.8333, 0.3333, 0.5327], ["C", 0.0, 0.6667, 0.5327], ["C", 0.0, 0.1667, 0.5327], ["Si", 0.1667, 0.5, 0.4911], ["Si", 0.3333, 0.8333, 0.4911], ["Si", 0.1667, 1.0, 0.4911], ["Si", 0.3333, 0.3333, 0.4911], ["Si", 0.5, 0.6667, 0.4911], ["Si", 0.5, 0.1667, 0.4911], ["Si", 0.6667, 0.5, 0.4911], ["Si", 0.8333, 0.8333, 0.4911], ["Si", 0.6667, 1.0, 0.4911], ["Si", 0.8333, 0.3333, 0.4911], ["Si", 0.0, 0.6667, 0.4911], ["Si", 0.0, 0.1667, 0.4911], ["C", 0.1667, 0.6667, 0.4773], ["C", 0.3333, 0.0, 0.4773], ["C", 0.1667, 0.1667, 0.4773], ["C", 0.3333, 0.5, 0.4773], ["C", 0.5, 0.8333, 0.4773], ["C", 0.5, 0.3333, 0.4773], ["C", 0.6667, 0.6667, 0.4773], ["C", 0.8333, 0.0, 0.4773], ["C", 0.6667, 0.1667, 0.4773], ["C", 0.8333, 0.5, 0.4773], ["C", 0.0, 0.8333, 0.4773], ["C", 0.0, 0.3333, 0.4773], ["Si", 0.1667, 0.6667, 0.4358], ["Si", 0.3333, 0.0, 0.4358], ["Si", 0.1667, 0.1667, 0.4358], ["Si", 0.3333, 0.5, 0.4358], ["Si", 0.5, 0.8333, 0.4358], ["Si", 0.5, 0.3333, 0.4358], ["Si", 0.6667, 0.6667, 0.4358], ["Si", 0.8333, 0.0, 0.4358], ["Si", 0.6667, 0.1667, 0.4358], ["Si", 0.8333, 0.5, 0.4358], ["Si", 0.0, 0.8333, 0.4358], ["Si", 0.0, 0.3333, 0.4358], ["C", 1.0, 0.5, 0.4221], ["C", 0.1667, 0.8333, 0.4221], ["C", 0.0, 0.0, 0.4221], ["C", 0.1667, 0.3333, 0.4221], ["C", 0.3333, 0.6667, 0.4221], ["C", 0.3333, 0.1667, 0.4221], ["C", 0.5, 0.5, 0.4221], ["C", 0.6667, 0.8333, 0.4221], ["C", 0.5, 1.0, 0.4221], ["C", 0.6667, 0.3333, 0.4221], ["C", 0.8333, 0.6667, 0.4221], ["C", 0.8333, 0.1667, 0.4221], ["Si", 1.0, 0.5, 0.3805], ["Si", 0.1667, 0.8333, 0.3805], ["Si", 0.0, 0.0, 0.3805], ["Si", 0.1667, 0.3333, 0.3805], ["Si", 0.3333, 0.6667, 0.3805], ["Si", 0.3333, 0.1667, 0.3805], ["Si", 0.5, 0.5, 0.3805], ["Si", 0.6667, 0.8333, 0.3805], ["Si", 0.5, 1.0, 0.3805], ["Si", 0.6667, 0.3333, 0.3805], ["Si", 0.8333, 0.6667, 0.3805], ["Si", 0.8333, 0.1667, 0.3805], ["C", 0.1667, 0.6667, 0.3667], ["C", 0.3333, 0.0, 0.3667], ["C", 0.1667, 0.1667, 0.3667], ["C", 0.3333, 0.5, 0.3667], ["C", 0.5, 0.8333, 0.3667], ["C", 0.5, 0.3333, 0.3667], ["C", 0.6667, 0.6667, 0.3667], ["C", 0.8333, 0.0, 0.3667], ["C", 0.6667, 0.1667, 0.3667], ["C", 0.8333, 0.5, 0.3667], ["C", 0.0, 0.8333, 0.3667], ["C", 0.0, 0.3333, 0.3667], ["H", 0.1667, 0.6667, 0.3432], ["H", 0.3333, 0.0, 0.3432], ["H", 0.1667, 0.1667, 0.3432], ["H", 0.3333, 0.5, 0.3432], ["H", 0.5, 0.8333, 0.3432], ["H", 0.5, 0.3333, 0.3432], ["H", 0.6667, 0.6667, 0.3432], ["H", 0.8333, 0.0, 0.3432], ["H", 0.6667, 0.1667, 0.3432], ["H", 0.8333, 0.5, 0.3432], ["H", 0.0, 0.8333, 0.3432], ["H", 0.0, 0.3333, 0.3432], ["Si", 0.9946, 0.5018, 0.9989], ["Si", 0.1675, 0.8352, 0.9982], ["Si", 0.0001, 0.002, 1.0], ["Si", 0.1649, 0.3332, 0.0005], ["Si", 0.3346, 0.6676, 0.9998], ["Si", 0.3356, 0.1683, 0.9991], ["Si", 0.4954, 0.4978, 0.9997], ["Si", 0.6679, 0.8348, 0.0], ["Si", 0.4998, 0.9964, 0.9992], ["Si", 0.6638, 0.3323, 0.0002], ["Si", 0.8311, 0.6637, 0.9992], ["Si", 0.8333, 0.1677, 0.0004], ["C", 0.1664, 0.6667, 0.0123], ["C", 0.335, 0.0012, 0.0129], ["C", 0.1678, 0.1673, 0.0134], ["C", 0.3312, 0.4998, 0.0132], ["C", 0.5004, 0.8324, 0.014], ["C", 0.4993, 0.3346, 0.0138], ["C", 0.6644, 0.6659, 0.0126], ["C", 0.8332, 0.0008, 0.0138], ["C", 0.6656, 0.1657, 0.0129], ["C", 0.8297, 0.4987, 0.0142], ["C", 0.9985, 0.8334, 0.0125], ["C", 0.9991, 0.3354, 0.0133], ["Si", 0.1667, 0.6666, 0.0545], ["Si", 0.3337, 0.0002, 0.0546], ["Si", 0.167, 0.1665, 0.0551], ["Si", 0.3327, 0.4999, 0.0552], ["Si", 0.4998, 0.8331, 0.0553], ["Si", 0.4999, 0.3336, 0.0552], ["Si", 0.6662, 0.6662, 0.0548], ["Si", 0.8332, 0.9999, 0.0553], ["Si", 0.6664, 0.1663, 0.055], ["Si", 0.8326, 0.4997, 0.0552], ["Si", 0.9998, 0.8334, 0.0546], ["Si", 0.9998, 0.3339, 0.055], ["C", 0.1667, 0.5, 0.069], ["C", 0.3333, 0.8333, 0.069], ["C", 0.1667, 1.0, 0.069], ["C", 0.3333, 0.3333, 0.069], ["C", 0.5, 0.6667, 0.069], ["C", 0.5, 0.1667, 0.069], ["C", 0.6667, 0.5, 0.069], ["C", 0.8333, 0.8333, 0.069], ["C", 0.6667, 1.0, 0.069], ["C", 0.8333, 0.3333, 0.069], ["C", 0.0, 0.6667, 0.069], ["C", 0.0, 0.1667, 0.069], ["Si", 0.1667, 0.5, 0.1106], ["Si", 0.3333, 0.8333, 0.1106], ["Si", 0.1667, 1.0, 0.1106], ["Si", 0.3333, 0.3333, 0.1106], ["Si", 0.5, 0.6667, 0.1106], ["Si", 0.5, 0.1667, 0.1106], ["Si", 0.6667, 0.5, 0.1106], ["Si", 0.8333, 0.8333, 0.1106], ["Si", 0.6667, 1.0, 0.1106], ["Si", 0.8333, 0.3333, 0.1106], ["Si", 0.0, 0.6667, 0.1106], ["Si", 0.0, 0.1667, 0.1106], ["C", 0.1667, 0.6667, 0.1244], ["C", 0.3333, 0.0, 0.1244], ["C", 0.1667, 0.1667, 0.1244], ["C", 0.3333, 0.5, 0.1244], ["C", 0.5, 0.8333, 0.1244], ["C", 0.5, 0.3333, 0.1244], ["C", 0.6667, 0.6667, 0.1244], ["C", 0.8333, 0.0, 0.1244], ["C", 0.6667, 0.1667, 0.1244], ["C", 0.8333, 0.5, 0.1244], ["C", 0.0, 0.8333, 0.1244], ["C", 0.0, 0.3333, 0.1244], ["Si", 0.1667, 0.6667, 0.1659], ["Si", 0.3333, 0.0, 0.1659], ["Si", 0.1667, 0.1667, 0.1659], ["Si", 0.3333, 0.5, 0.1659], ["Si", 0.5, 0.8333, 0.1659], ["Si", 0.5, 0.3333, 0.1659], ["Si", 0.6667, 0.6667, 0.1659], ["Si", 0.8333, 0.0, 0.1659], ["Si", 0.6667, 0.1667, 0.1659], ["Si", 0.8333, 0.5, 0.1659], ["Si", 0.0, 0.8333, 0.1659], ["Si", 0.0, 0.3333, 0.1659], ["C", 1.0, 0.5, 0.1795], ["C", 0.1667, 0.8333, 0.1795], ["C", 0.0, 0.0, 0.1795], ["C", 0.1667, 0.3333, 0.1795], ["C", 0.3333, 0.6667, 0.1795], ["C", 0.3333, 0.1667, 0.1795], ["C", 0.5, 0.5, 0.1795], ["C", 0.6667, 0.8333, 0.1795], ["C", 0.5, 1.0, 0.1795], ["C", 0.6667, 0.3333, 0.1795], ["C", 0.8333, 0.6667, 0.1795], ["C", 0.8333, 0.1667, 0.1795], ["Si", 1.0, 0.5, 0.2211], ["Si", 0.1667, 0.8333, 0.2211], ["Si", 0.0, 0.0, 0.2211], ["Si", 0.1667, 0.3333, 0.2211], ["Si", 0.3333, 0.6667, 0.2211], ["Si", 0.3333, 0.1667, 0.2211], ["Si", 0.5, 0.5, 0.2211], ["Si", 0.6667, 0.8333, 0.2211], ["Si", 0.5, 1.0, 0.2211], ["Si", 0.6667, 0.3333, 0.2211], ["Si", 0.8333, 0.6667, 0.2211], ["Si", 0.8333, 0.1667, 0.2211], ["C", 0.1667, 0.6667, 0.235], ["C", 0.3333, 0.0, 0.235], ["C", 0.1667, 0.1667, 0.235], ["C", 0.3333, 0.5, 0.235], ["C", 0.5, 0.8333, 0.235], ["C", 0.5, 0.3333, 0.235], ["C", 0.6667, 0.6667, 0.235], ["C", 0.8333, 0.0, 0.235], ["C", 0.6667, 0.1667, 0.235], ["C", 0.8333, 0.5, 0.235], ["C", 0.0, 0.8333, 0.235], ["C", 0.0, 0.3333, 0.235], ["H", 0.1667, 0.6667, 0.2585], ["H", 0.3333, 0.0, 0.2585], ["H", 0.1667, 0.1667, 0.2585], ["H", 0.3333, 0.5, 0.2585], ["H", 0.5, 0.8333, 0.2585], ["H", 0.5, 0.3333, 0.2585], ["H", 0.6667, 0.6667, 0.2585], ["H", 0.8333, 0.0, 0.2585], ["H", 0.6667, 0.1667, 0.2585], ["H", 0.8333, 0.5, 0.2585], ["H", 0.0, 0.8333, 0.2585], ["H", 0.0, 0.3333, 0.2585], ["O", 0.824, 0.9672, 0.7344], ["O", 0.6688, 0.8401, 0.9633], ["Ge", 0.7478, 0.3214, 0.8444], ["Nd", 0.4045, 0.507, 0.7325], ["Ge", 0.663, 0.1787, 0.6636], ["O", 0.0318, 0.9739, 0.9062], ["Nd", 0.6274, 0.43, 0.789], ["O", 0.9995, 0.0208, 0.9634], ["Nd", 0.4827, 0.0494, 0.7915], ["Ge", 0.5115, 0.8209, 0.9439], ["Ge", 0.5033, 0.3312, 0.94], ["Nd", 0.4648, 0.8163, 0.6749], ["O", 0.667, 0.4803, 0.9212], ["O", 0.8403, 0.7848, 0.696], ["O", 0.9773, 0.9053, 0.8492], ["O", 0.9556, 0.5825, 0.7078], ["O", 0.3132, 0.4942, 0.6861], ["Ge", 0.4557, 0.1765, 0.7258], ["O", 0.2128, 0.566, 0.7392], ["O", 0.1411, 0.0009, 0.6926], ["O", 0.7745, 0.9516, 0.8853], ["O", 0.3498, 0.1814, 0.963], ["O", 0.7999, 0.3175, 0.6875], ["O", 0.3799, 0.4707, 0.845], ["Nd", 0.7929, 0.7529, 0.9163], ["O", 0.6426, 0.1863, 0.8693], ["O", 0.3683, 0.0011, 0.7419], ["O", 0.6525, 0.3257, 0.9637], ["O", 0.0199, 0.0065, 0.6376], ["O", 0.4563, 0.5031, 0.7838], ["O", 0.9574, 0.6688, 0.9135], ["O", 0.8447, 0.1686, 0.9637], ["O", 0.002, 0.2224, 0.7067], ["O", 0.5177, 0.1913, 0.6897], ["Ge", 0.8107, 0.7729, 0.8367], ["O", 0.3456, 0.2564, 0.7318], ["O", 0.9661, 0.3352, 0.7671], ["Ge", 0.28, 0.8789, 0.8558], ["O", 0.6644, 0.3197, 0.639], ["O", 0.7141, 0.2504, 0.8081], ["O", 0.8217, 0.649, 0.9635], ["O", 0.6985, 0.0269, 0.7785], ["O", 0.1731, 0.9079, 0.7932], ["O", 0.23, 0.5121, 0.9114], ["Ge", 0.0492, 0.7357, 0.8059], ["O", 0.1189, 0.7229, 0.8403], ["Nd", 0.2339, 0.9688, 0.9224], ["Nd", 0.0628, 0.4704, 0.6842], ["O", 0.1732, 0.844, 0.9633], ["O", 0.2214, 0.5524, 0.8027], ["Nd", 0.1383, 0.7867, 0.7226], ["O", 0.3611, 0.6716, 0.9631], ["O", 0.5556, 0.7453, 0.7147], ["O", 0.5095, 0.9791, 0.9631], ["O", 0.721, 0.8505, 0.8169], ["O", 0.9756, 0.1901, 0.9109], ["O", 0.5237, 0.6747, 0.919], ["Ge", 0.1744, 0.0052, 0.655], ["O", 0.8614, 0.6759, 0.8107], ["O", 0.8169, 0.1621, 0.6395], ["Nd", 0.1683, 0.0905, 0.8201], ["O", 0.4285, 0.8945, 0.836], ["Nd", 0.759, 0.5227, 0.6789], ["Ge", 0.3351, 0.4787, 0.6497], ["O", 0.0432, 0.1745, 0.8525], ["Nd", 0.5436, 0.7909, 0.8681], ["Ge", 0.777, 0.9128, 0.7768], ["Nd", 0.6833, 0.1585, 0.9189], ["Ge", 0.9651, 0.0565, 0.8821], ["Nd", 0.8514, 0.9914, 0.673], ["O", 0.8287, 0.6631, 0.6383], ["O", 0.3181, 0.1587, 0.6382], ["Ge", 0.3162, 0.4543, 0.8094], ["O", 0.3383, 0.641, 0.6365], ["O", 0.6763, 0.4375, 0.8419], ["Ge", 0.1115, 0.5123, 0.7708], ["O", 0.2433, 0.7346, 0.6901], ["O", 0.0358, 0.6278, 0.7752], ["O", 0.9347, 0.3908, 0.8468], ["O", 0.8613, 0.391, 0.9138], ["O", 0.1723, 0.3364, 0.6365], ["O", 0.3807, 0.3605, 0.9144], ["O", 0.6328, 0.5431, 0.7221], ["Nd", 0.0654, 0.5461, 0.8875], ["O", 0.1573, 0.3267, 0.9636], ["O", 0.1757, 0.2864, 0.7959], ["Nd", 0.9196, 0.2095, 0.8114], ["Nd", 0.7806, 0.1794, 0.731], ["O", 0.4944, 0.491, 0.6373], ["Ge", 0.0032, 0.1762, 0.9475], ["Nd", 0.0887, 0.1227, 0.7361], ["O", 0.1719, 0.854, 0.6388], ["Nd", 0.469, 0.3064, 0.8684], ["O", 0.7259, 0.7361, 0.7639], ["O", 0.6934, 0.6835, 0.8659], ["O", 0.5153, 0.0184, 0.6398], ["O", 0.5272, 0.9084, 0.9108], ["O", 0.9653, 0.0305, 0.7849], ["O", 0.4293, 0.2198, 0.8107], ["Ge", 0.3668, 0.5066, 0.9295], ["O", 0.6636, 0.8376, 0.6402], ["O", 0.2561, 0.8006, 0.8902], ["O", 0.9731, 0.5031, 0.9638], ["O", 0.4723, 0.4762, 0.963], ["Ge", 0.7163, 0.7427, 0.7243], ["O", 0.603, 0.2532, 0.7524], ["O", 0.2859, 0.0458, 0.8618], ["Ge", 0.8489, 0.5184, 0.9378], ["O", 0.6657, 0.0389, 0.6882], ["O", 0.4774, 0.1863, 0.915], ["O", 0.0016, 0.5022, 0.639]]}, "definitions": "The barrier for holes is the channel's valence edge less the insulator's, and that for electrons is the insulator's conduction edge less the channel's. By our own rule, the glass's valence edge passes over one filled level for every 20 anions, which in oxides usually puts it 0.2 to 0.7 eV under the highest, and with nitrogen can put it further. Its conduction edge passes over up to as many empty levels that are spread over fewer than ten atoms.", "run_times": ["r²SCAN and HSE06 on the channel's crystal in our DFT code (8 atoms): 8 s on 16 vCPUs (Intel Xeon).", "melt, quench and vibrations of the glass with PET-MAD, 6 runs (99 atoms): 1,148 to 1,833 s each on 4 vCPUs (AMD EPYC, Intel Xeon).", "r²SCAN relaxation of the glass in our DFT code, 6 runs (99 atoms): 255 to 538 s each on 16 vCPUs (AMD EPYC).", "levels of the glass in our DFT code, once with HSE06 and twice with dielectric-dependent PBE0, 6 runs (99 atoms): 263 to 742 s each on 16 vCPUs (AMD EPYC, Intel Xeon).", "melt and quench of the insulator on the channel with PET-MAD, 10 runs (279 atoms): 1,009 to 1,935 s each on 16 vCPUs (AMD EPYC).", "r²SCAN relaxation of the stack in our DFT code, 10 runs (375 atoms): 256 to 653 s each on 16 vCPUs (AMD EPYC, Intel Xeon)."]}